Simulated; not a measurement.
{"series": "cyclo[C(CH(CH3)2)CHCH2C(CH3)CHCH]*, on the clean faces of conductors", "what_changes": "the face", "about": "These values are gathered from the members' own records, and the series may have further members that aren't given here. A pair of members is compared in the methods that have both. The methods disagree on it if two put it in opposite orders, each by more than any stated margin, and it's otherwise too close to tell if one is within that margin. Signs are counted likewise. A percentage is null where the mean size is within the margin. Agreement between methods doesn't show that they're right.", "quantities": [{"quantity": "the energy of 10 CH4(g) → cyclo[C(CH(CH3)2)CHCH2C(CH3)CHCH]* + 12.5 H2(g), in eV", "methods_and_checks": ["Plane-wave PAW DFT. rev-vdW-DF2 made the structures and vibrations, from starts that learned potentials proposed, and r²SCAN+rVV10, optB88-vdW and RPBE are single points on those structures. optB88-vdW is close kin to rev-vdW-DF2, so their agreement shows little, and RPBE has no dispersion, so it binds large fragments too weakly. A star marks what is adsorbed. Each fragment is alone in its cell on a clean face, where a film that grows is crowded and rough. Energies are electronic, with no zero-point energy unless they say so. Against 9 binding energies of H, O and small molecules on Ru, Rh and Ir, derived from measurements, the mean absolute error was 0.33 eV (29% of the mean size) in rev-vdW-DF2, 0.49 (43%) in r²SCAN+rVV10, 0.33 (29%) in optB88-vdW and 0.29 (25%) in RPBE. In rev-vdW-DF2, all of them were too strong. RPBE's error is mostly that of NH₃ and two alkanes, which it binds too weakly or not at all. In rev-vdW-DF2, 7 differences between them of over 0.2 eV (0.61 on average) were 25% off, and 100% had the right sign. So rev-vdW-DF2 missed our pass mark (0.2 eV and 25%, with differences under 50% off and 85% right in sign). Trends between faces are barely tested. No measured case had a halogen, a precursor or a large ligand, or was on Mo or a compound."], "members": [{"member": "Ru(0001)", "rev-vdW-DF2": 5.94, "r²SCAN+rVV10": 6.65, "optB88-vdW": 6.07, "RPBE": 10.03}, {"member": "Ru(10-11)", "rev-vdW-DF2": 5.74, "r²SCAN+rVV10": 6.47, "optB88-vdW": 5.8, "RPBE": 9.65}, {"member": "Ru(10-15)", "rev-vdW-DF2": 5.57, "r²SCAN+rVV10": 6.25, "optB88-vdW": 5.61, "RPBE": 9.19}], "agreement": {"margin": 0.05, "all methods but RPBE": {"on_each_member's_sign": {"agree": 3, "disagree": 0}, "on_each_pair's_order": {"agree": 3, "disagree": 0}}, "all methods": {"on_each_member's_sign": {"agree": 3, "disagree": 0}, "on_each_pair's_order": {"agree": 3, "disagree": 0}}, "r²SCAN+rVV10 against rev-vdW-DF2": {"on_each_member's_sign": {"agree": 3, "disagree": 0}, "on_each_pair's_order": {"agree": 3, "disagree": 0}, "mean_difference": 0.707, "mean_absolute_difference_as_percent_of_the_mean_size": 12.3, "mean_absolute_difference_in_changes_between_members_as_percent_of_their_mean_size": 13.5}, "optB88-vdW against rev-vdW-DF2": {"on_each_member's_sign": {"agree": 3, "disagree": 0}, "on_each_pair's_order": {"agree": 3, "disagree": 0}, "mean_difference": 0.0767, "mean_absolute_difference_as_percent_of_the_mean_size": 1.3, "mean_absolute_difference_in_changes_between_members_as_percent_of_their_mean_size": 24.3}, "RPBE against rev-vdW-DF2": {"on_each_member's_sign": {"agree": 3, "disagree": 0}, "on_each_pair's_order": {"agree": 3, "disagree": 0}, "mean_difference": 3.87, "mean_absolute_difference_as_percent_of_the_mean_size": 67.4, "mean_absolute_difference_in_changes_between_members_as_percent_of_their_mean_size": 127.0}}}]}